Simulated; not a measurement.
{"step": "C2H5* → C2H4* + H*", "face": "η₂-CuAl(001)", "about": "Part of a network of reactions for the thermal atomic layer deposition of CuAl on itself. The slab was cut from the crystal at rev-vdW-DF2's lattice (a = 12.064, b = 4.085, c = 6.914 Å), and is 11.3 Å thick, with its lowest 70% of atoms held and Al and Cu outermost. That cell is monoclinic, with β = 124.9°. In rev-vdW-DF2 it had the lowest surface energy of 43 endings of 6 low-index faces that aren't polar, each in its smallest cell, at chemical potentials midway between those of the film's equilibria with its two neighbouring solids. In rev-vdW-DF2's tests of this slab with Cl, CO and an adatom, a finer k-mesh than the energies' moved an energy of adsorption by up to 0.02 eV (1.6%), a wider cell (where the site was the same) by 0.01 eV (1.1%), and more held layers by 0.05 eV (3.6%), where the percentages are of those energies' mean size. The film is taken to be this form of the crystal, though it may grow in another, or be amorphous.", "method": "Plane-wave PAW DFT in our DFT code. rev-vdW-DF2 made the structures and vibrations, from starts that learned potentials proposed, and r²SCAN+rVV10, optB88-vdW and RPBE are single points on those structures. optB88-vdW is close kin to rev-vdW-DF2, so their agreement shows little, and RPBE has no dispersion, so it binds large fragments too weakly. A star marks what is adsorbed. Each fragment is alone in its cell on a clean face, where a film that grows is crowded and rough. Energies are electronic, with no zero-point energy unless they say so. The slab is Al60Cu55, with its lowest 80 atoms held, in a cell of 1.23 nm² by 27.5 Å, with a dipole correction. Its k-mesh is 2×2 shifted for structures and 3×3 shifted for energies, which are extrapolated from a Gaussian smearing of 0.2 eV. Each energy had a search for lower electronic states. rev-vdW-DF2's also tested for a magnet, and the other methods have spin only where it found one. Wavenumbers are with the slab held still, so by the reduced mass the stretch of a bond to one of its atoms is too low, by up to about half where that atom is much the lighter. Reactants and products are each at their lowest found, and apart, from runs that aren't among those timed here. Atoms count as bonded within 1.22 times the sum of their covalent radii plus 0.1 Å, and hollows of different stacking aren't told apart.", "search": "The learned potential PET-MAD began 18 scans and 40 guesses with the bonds half made, and refined the lowest, which it also tried at 24 other places. Another learned potential climbed from 32 copies of the lowest tops. DFT tried 3 of the lowest paths, and a lower one may exist. Moves between sites and conformers are taken to be faster than the step. One calculator jumped between all these structures, which is the likely cause of any warning on its trajectory's energy.", "known_errors": ["Against 15 barriers of small molecules on Ru, Rh, Ir and NiAl, derived from measurements (three are those of functionals that match molecular beams, one of them RPBE), the mean absolute error was 0.41 eV (46% of the mean size) in rev-vdW-DF2, 0.50 (55%) in r²SCAN+rVV10, 0.35 (39%) in optB88-vdW and 0.16 (18%) in RPBE. On average rev-vdW-DF2 put the 7 from the gas 0.56 eV (77%) too low, the 5 splittings on the surface 0.29 eV (31%) too low and the 3 recombinations 0.28 eV (22%) too high. In rev-vdW-DF2, 29 differences between them of over 0.2 eV (0.87 on average) were 58% off, and 86% had the right sign. So rev-vdW-DF2 missed our pass mark (0.2 eV and 25%, with differences under 50% off and 85% right in sign). RPBE met it. Trends between faces are barely tested. No measured case had a halogen, a precursor or a large ligand, or was on Mo or a silicide.", "A random 162 steps were searched again on PET-MAD alone, about three times as hard and from another seed. In rev-vdW-DF2 its top was over 0.1 eV lower (about 14% of a typical barrier) in 24, and that much higher in 11. Only 10 of the lower ones were converged saddles that lead to the products, and those were at most 0.5 eV lower.", "As a test of the program alone, VASP made r²SCAN+rVV10 single points on the same structures for 1099 steps of smaller fragments without spin. Its barriers differed from our DFT code's by a mean 0.004 eV (0.6% of their mean size), and by at most 0.03."], "outcome": "The top is a saddle that was converged on DFT's forces, with a negative curvature along its mode. DFT relaxations from its two sides gave the structures before and after it. Those could stop at 0.05 eV/Å, so either may be a shelf and no true minimum.", "top_above_the_reactants_eV": {"rev-vdW-DF2": 1.32, "r²SCAN+rVV10": 1.39, "optB88-vdW": 1.36, "RPBE": 1.49, "range": "0.17 eV, 12% of their mean size (0.07 eV without RPBE)"}, "reaction_energy_eV": {"rev-vdW-DF2": 0.14, "r²SCAN+rVV10": 0.28, "optB88-vdW": 0.04, "RPBE": 0.29, "range": "0.25 eV, 133% of their mean size (0.24 eV without RPBE)", "signs": "agree"}, "rates": {"about": "By transition-state theory, at kT/h over the highest in free energy of the top and the two sides, with no tunnelling, diffusion or count of equivalent paths. Where two fragments meet, a constant is per site, and is to be multiplied by both coverages. The adsorbate's atoms vibrate harmonically on a rigid slab, with imaginary modes and those under 50 cm⁻¹ raised to that, which understates the entropy of what is loosely bound.", "°C": [200, 300, 400], "forward": {"rev-vdW-DF2_zero_point_change_to_the_top_eV": -0.17, "rev-vdW-DF2_prefactor_over_the_top_at_300_°C_per_s": "6.3e+11", "log10_rate_constant_per_s": {"rev-vdW-DF2": [-0.4, 1.8, 3.3], "r²SCAN+rVV10": [-1.2, 1.1, 2.7], "optB88-vdW": [-0.8, 1.4, 3.0], "RPBE": [-2.2, 0.2, 2.0], "range": [1.8, 1.6, 1.3], "range_without_RPBE": [0.8, 0.7, 0.6]}}, "backward": {"rev-vdW-DF2_zero_point_change_to_the_top_eV": -0.04, "rev-vdW-DF2_prefactor_over_the_top_at_300_°C_per_s": "6.4e+12", "log10_rate_constant_per_s": {"rev-vdW-DF2": [0.7, 2.8, 4.3], "r²SCAN+rVV10": [1.3, 3.4, 4.8], "optB88-vdW": [-0.9, 1.6, 3.2], "RPBE": [0.4, 2.6, 4.1], "range": [2.2, 1.8, 1.6], "range_without_RPBE": [2.2, 1.8, 1.6]}}}, "in_rev-vdW-DF2": {"apart": {"C2H5*": "C to 1 Al", "C2H4*": "C to 1 Al (×2)", "H*": "H to 1 Al"}, "along_the_path": {"before": {"eV_against_the_top_on_the_structures_mesh": -1.33, "parting_C4–H5_Å": 1.11, "bonded": "C to 1 Al"}, "top": {"eV_against_the_top_on_the_structures_mesh": 0.0, "parting_C4–H5_Å": 1.64, "bonded": "C to 1 Al (×2); H to 1 Al and 1 Cu"}, "after": {"eV_against_the_top_on_the_structures_mesh": -0.73, "parting_C4–H5_Å": 2.7, "bonded": "C to 1 Al (×2); H to 1 Al and 1 Cu"}}, "at_the_top": {"bonds_to_the_slab_Å": {"C1–Al(s)": [2.03], "C4–Al(s)": [2.22], "H5–Al(s)": [1.76], "H5–Cu(s)": [1.8]}, "own_bonds_Å": {"C1–H2": 1.11, "C1–H3": 1.11, "C1–C4": 1.51, "C4–H6": 1.1, "C4–H7": 1.11}, "bader_charge_e": -1.23, "bader_charges_e": {"C1": -0.6, "H2": 0.0, "H3": -0.02, "C4": -0.41, "H5": -0.22, "H6": 0.02, "H7": -0.0}, "work_function_eV": {"clean": 4.09, "with_it": 4.11}, "d_band_centre_of_the_bonded_atoms_when_clean_eV": -3.45, "largest_move_of_a_slab_atom_Å": 0.37, "wavenumbers_cm-1": "1099i 127 212 221 329 433 544 648 758 919 973 981 1082 1175 1335 1368 1406 2836 2894 2934 2965", "structure_Å": "C1 0.00 0.00 2.04; H2 -0.29 -0.72 2.83; H3 -0.55 0.94 2.24; C4 1.49 0.25 2.07; H5 1.51 1.65 1.22; H6 1.87 0.81 2.94; H7 2.06 -0.71 2.03; Al(s) -0.73 -0.77 0.30; Al(s) 2.45 0.67 0.11; Cu(s) 1.47 3.00 0.02"}}, "run_times": ["a search for a fragment's poses with the learned potential PET-MAD (122 atoms): 212 s on 16 vCPUs (AMD EPYC).", "a search for a step's saddles with the learned potential PET-MAD (122 atoms): 1,664 s on 16 vCPUs (AMD EPYC).", "rev-vdW-DF2 search for a saddle and its ends in our DFT code, with the learned potential PET-MAD choosing the steps, 2 runs (122 atoms): 1,105 to 1,106 s each on 16 vCPUs (AMD EPYC, Intel Xeon).", "rev-vdW-DF2 relaxation of a slab in our DFT code (115 atoms): 109 s on 16 vCPUs (Intel Xeon).", "rev-vdW-DF2 single point on a slab in our DFT code, with a search for lower electronic states, 3 runs (115 to 122 atoms): 61 to 696 s each on 16 vCPUs (Intel Xeon).", "r²SCAN+rVV10 single point on a slab in our DFT code, with a search for lower electronic states, 2 runs (115 to 122 atoms): 171 to 283 s each on 16 vCPUs (AMD EPYC, Intel Xeon).", "optB88-vdW single point on a slab in our DFT code, with a search for lower electronic states, 2 runs (115 to 122 atoms): 132 to 266 s each on 16 vCPUs (Intel Xeon).", "RPBE single point on a slab in our DFT code, with a search for lower electronic states, 2 runs (115 to 122 atoms): 43 to 65 s each on 16 vCPUs (AMD EPYC, Intel Xeon).", "searches for saddles and their ends with a learned potential, and not DFT (122 atoms): 14 s on one shared H100.", "rev-vdW-DF2 force constants of an adsorbate by finite differences in our DFT code, 2 runs (122 atoms): 592 to 721 s each on 16 vCPUs (AMD EPYC)."]}